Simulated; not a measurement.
{"formula": "BaPd2SnP", "space_group": "P4/nmm", "property": "electric field gradients and quadrupole couplings", "method": {"name": "r²SCAN", "program": "dft", "known_error": "In our tests on 74 crystals, 83 quadrupole couplings of various elements lay typically 10% from the measured ones, and within 25% four times in five, though small ones can be far off."}, "notes": ["The gradients are for atoms at rest. Vzz is the tensor's principal value of largest size. A coupling is the size of eQVzz/h, for the isotope's tabulated quadrupole moment Q (Stone, IAEA, INDC(NDS)-0833, 2021). A site's number counts its element's sites in the structure's order.", "Spin–orbit coupling is left out, which can move the gradients at and beside Sn. In our tests it moved some heavy elements' by next to nothing, and Bi's in Bi₂Se₃ by over half."], "caution": "Some of these results are doubtful; see the notes after them.", "structure": {"origin_choice": 2, "cell": {"a": 4.49, "c": 10.657}, "sites": [["Ba", "2c", 0.25, 0.25, 0.2295], ["Pd", "2a", 0.75, 0.25, 0], ["Pd", "2c", 0.25, 0.25, 0.6542], ["Sn", "2b", 0.75, 0.25, 0.5], ["P", "2c", 0.25, 0.25, 0.887]], "relaxed_in": "r²SCAN", "starting_structure": "a calculated one from the Open Quantum Materials Database"}, "values": {"sites": {"Ba": {"Vzz_1e21_V_per_m2": 3.62, "asymmetry": 0.0, "Vzz_axis": "along c (towards a neighbouring P)", "isotope": "137Ba", "quadrupole_coupling_size_MHz": 20.6, "highest_NQR_line_MHz": 10.3}, "Pd1": {"Vzz_1e21_V_per_m2": null}, "Pd2": {"Vzz_1e21_V_per_m2": null}, "Sn": {"Vzz_1e21_V_per_m2": -15.5, "asymmetry": 0.0}, "P": {"Vzz_1e21_V_per_m2": 0.68, "asymmetry": 0.0}}}, "ground_state": {"method": "r²SCAN", "program": "dft", "energy_above_hull_meV_per_atom": 80, "magnetic_order": "none"}, "notes_on_the_results": {"notes": ["In 10²¹ V/m², Vzz comes out as +4.67 (asymmetry 0.00) at Pd1 and −4.44 (asymmetry 0.00) at Pd2. That isn't given as a value, since it's what is left of large parts that cancel, on which our codes have disagreed.", "At Sn and P, a coarser mesh of k-points may change the gradient by up to a quarter, or by 0.04 × 10²¹ V/m² where it is small."]}, "run_times": {"this_property": ["r²SCAN single point with electric field gradients (10 atoms, 1,960 k-points): 25 s on 16 vCPUs (Intel Xeon).", "r²SCAN single point with electric field gradients (10 atoms, 864 k-points): 49 s on 4 vCPUs (Intel Xeon).", "Together these used 9.9 vCPU-minutes."]}}